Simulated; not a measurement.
{"formula": "SrCa2WN4", "space_group": "Pbca", "property": "lattice thermal conductivity", "of": {"temperature_K": 600}, "method": {"name": "the phonons' Boltzmann equation with three-phonon, four-phonon and isotope scattering, and wave-like tunnelling between branches, on forces from r²SCAN", "program": "The DFT code, phono3py 4.13 and FourPhonon 1.3, with our own scripts for the force constants", "known_error": "In our test of r²SCAN near 300 K on 7 crystals with such strongly damped phonons, it was typically a factor of 1.4 from the measured value, and mostly too low."}, "notes": ["The conductivity is a mean over directions, for the perfect lattice as it is at 0 K, whether or not that survives to this temperature.", "The force constants were fitted to the forces in 36 randomly displaced supercells, with Born charges found by perturbation theory with r²SCAN.", "The strongest bonds set the cubic forces' share, which says little of a loosely held atom.", "The carriers' medians are weighted by the heat that each mode carries, and that of the free path needn't be the product of the other two. These medians follow whichever modes still carry the heat, so more scattering can raise them.", "Branches are counted from the lowest at each wavevector.", "The phonons' mesh has 75 wavevectors, and a listed mode's share of the heat is that of all its equivalent wavevectors together. The modes nearest Γ also stand for the longer waves that the mesh misses, so their shares, and those of the lowest frequencies, depend on the mesh.", "Tunnelling between branches is in the conductivity, and is left out of the shares of the heat and of the medians.", "An element's sites are numbered in the order in which the structure lists them.", "Wavevectors q are in the reciprocal axes of the conventional cell.", "The values leave out spin–orbit coupling.", "The remaining notes are on the crystal's structure and ground state.", "The gap in r²SCAN is typically 20 to 30% too narrow, by our tests."], "caution": "Some of these results are doubtful; see the notes after them.", "structure": {"cell": {"a": 9.284, "b": 11.32, "c": 10.15}, "sites": [["Sr", "8c", 0.1881, 0.118, 0.2221], ["Ca", "8c", 0.0284, 0.1018, 0.6216], ["Ca", "8c", 0.1322, 0.6395, 0.533], ["W", "8c", 0.1913, 0.1118, 0.8983], ["N", "8c", 0.0535, 0.0042, 0.8385], ["N", "8c", 0.1056, 0.2309, -0.0014], ["N", "8c", 0.1829, 0.5268, 0.0063], ["N", "8c", 0.2068, 0.6738, 0.7566]], "relaxed_in": "r²SCAN", "starting_structure": "a measured one from the Crystallography Open Database"}, "values": {"conductivity_W_per_m_K": 1.3, "conductivity_by_axis_W_per_m_K": {"a": 1.4, "b": 1.1, "c": 1.4}, "isotopically_pure_conductivity_W_per_m_K": 1.3, "conductivity_in_100_nm_grains_W_per_m_K": 1.2, "conductivity_by_axis_within_one_100_nm_grain_W_per_m_K": {"a": 1.2, "b": 1.0, "c": 1.2}, "frequency_below_which_heat_is_carried_in_100_nm_grains_cm-1": {"50%": 46, "90%": 125}, "percent_of_heat_by_the_lowest_three_branches_in_100_nm_grains": 66, "lattice_thermal_diffusivity_mm2_per_s": 0.57, "isochoric_heat_capacity_MJ_per_m3_K": 2.31, "heat_carriers": {"median_free_path_nm": 17, "median_speed_km_per_s": 2.5, "median_lifetime_ps": 5.3, "percent_of_heat_capacity_that_carries_half_the_heat": 0.34}, "frequency_below_which_heat_is_carried_cm-1": {"50%": 40, "90%": 105}, "percent_of_heat_by_frequency_cm-1": {"0 to 25": 15, "25 to 50": 54, "50 to 75": 17, "75 to 100": 3, "100 to 125": 3, "125 to 150": 1, "150 to 175": 1, "175 to 200": 1, "200 to 225": 1, "over 225": 5}, "percent_of_heat_by_branch": {"1": 21, "2": 33, "3": 18, "4": 3, "5": 7, "6": 1, "7 to 192": 17}, "modes_that_carry_the_most_heat": [{"branch": 3, "at": "q = (0, 0, 1/5)", "equivalent_wavevectors": 2, "frequency_cm-1": 35, "speed_km_per_s": 5.2, "lifetime_ps": 16, "percent_of_heat": 7.7}, {"branch": 2, "at": "q = (1/5, 0, 1/5)", "equivalent_wavevectors": 4, "frequency_cm-1": 31, "speed_km_per_s": 3.0, "lifetime_ps": 15, "percent_of_heat": 4.9}, {"branch": 2, "at": "q = (1/5, 1/3, 1/5)", "equivalent_wavevectors": 8, "frequency_cm-1": 41, "speed_km_per_s": 2.8, "lifetime_ps": 7.6, "percent_of_heat": 4.8}, {"branch": 2, "at": "q = (1/5, 1/3, 0)", "equivalent_wavevectors": 4, "frequency_cm-1": 38, "speed_km_per_s": 3.0, "lifetime_ps": 11, "percent_of_heat": 4.7}, {"branch": 3, "at": "q = (1/5, 0, 0)", "equivalent_wavevectors": 2, "frequency_cm-1": 38, "speed_km_per_s": 5.0, "lifetime_ps": 8.8, "percent_of_heat": 4.6}, {"branch": 3, "at": "q = (1/5, 0, 1/5)", "equivalent_wavevectors": 4, "frequency_cm-1": 49, "speed_km_per_s": 4.5, "lifetime_ps": 5.2, "percent_of_heat": 3.9}, {"branch": 2, "at": "q = (0, 0, 1/5)", "equivalent_wavevectors": 2, "frequency_cm-1": 19, "speed_km_per_s": 2.8, "lifetime_ps": 21, "percent_of_heat": 3.0}, {"branch": 2, "at": "q = (1/5, 0, 0)", "equivalent_wavevectors": 2, "frequency_cm-1": 20, "speed_km_per_s": 2.8, "lifetime_ps": 16, "percent_of_heat": 2.7}], "heat_capacity_weighted_anharmonic_linewidth_percent_of_frequency": 5.7, "cubic_forces_at_classical_thermal_displacements_percent_of_harmonic": 19, "four_phonon_percent_of_heat_carrying_phonons_scattering": 13, "tunnelling_percent_of_conductivity": 40}, "ground_state": {"method": "r²SCAN", "program": "dft", "energy_above_hull_meV_per_atom": 0, "magnetic_order": "none"}, "notes_on_the_results": {"notes": ["The conductivity would be 10% higher without four-phonon scattering, and unchanged in the relaxation-time approximation.", "Our own correction for the longest sound waves, which phono3py's mesh samples poorly, gives 12% of the conductivity.", "The grains' walls are taken to scatter every phonon. The conductivity in grains includes 0.53 W/(m K) of tunnelling, which was calculated again with the walls' scattering added to the modes' widths. The values by axis within one grain include tunnelling.", "Tunnelling isn't calculated again for the mean values without four-phonon scattering and with one isotope of each element, but is held at 0.53 W/(m K).", "By the fitted force constants, the lowest optical mode at Γ is 50 cm⁻¹, with 43% of its kinetic energy on W, 24% on Sr, 18% on Ca (11% on Ca2) and 15% on N; and the lowest mode of the waves that double the cell, at q = (0, 1/2, 0), is 35 cm⁻¹, moving the atoms mostly along c, with 43% of its kinetic energy on W, 24% on Sr, 19% on Ca (10% on Ca2) and 14% on N. Under 40 cm⁻¹ the fit can be off by tens of cm⁻¹, and can hide a weak instability. A mode can be low because its atoms are heavy, so these shares needn't show which atom is held most loosely.", "At 600 K its phonons are strongly damped. Heat then also shifts their frequencies, which is left out, and can change the value by a third or more.", "A separate calculation of its harmonic spectrum, by frozen waves, found no imaginary mode at its own wavevectors."]}, "run_times": {"this_property": ["Drawing of randomly displaced supercells: 7 s on 4 vCPUs (AMD EPYC).", "r²SCAN single point, 21 runs: from 35 s (256 atoms, 1 k-point) to 2.4 min (320 atoms, 2 k-points) on 16 vCPUs, summing to 25 min.", "r²SCAN single point, 17 runs: from 38 s (192 atoms, 1 k-point) to 10 min (320 atoms, 1 k-point) on 4 vCPUs, summing to 44 min.", "r²SCAN single point, 2 runs (2 k-points): 4 s (256 atoms) and 5 s (320 atoms) on one H100 GPU.", "r²SCAN DFPT permittivity and Born charges with their ground state (64 atoms, 12 k-points, further k-points of its own for the field's response): 5 s on one H100 GPU.", "phono3py and FourPhonon, phonon Boltzmann transport with three-phonon scattering and randomly sampled four-phonon processes, after a fit of force constants to given forces (64 atoms, 75 three-phonon q-points): 24 min on 16 vCPUs (Intel Xeon).", "Together these used 16 vCPU-hours and 13 s of an H100."]}}